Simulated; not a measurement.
{"formula": "Sr2ZrRh4Sb3", "space_group": "P-4m2", "property": "Bader charges", "method": {"name": "r²SCAN, with Bader's analysis of the density", "program": "our DFT code", "known_error": "In our tests on over 100 crystals, our DFT code's and VASP's mean charges of an element differed by 0.01 e in the median, and by about 0.3 e at most, in perchlorates, where our DFT code's match a calculation with all the electrons."}, "notes": ["Sites are numbered by element in the order of the structure's list, and are given only where an element's atoms differ by 0.05 e or more.", "A Bader charge is not an oxidation state: in a salt it's usually smaller, and in an alloy it also counts how the atoms share the space.", "Our own script averages the atoms' charges, and gives any maximum of the density on a bond between two like atoms of a non-metal or metalloid to those atoms.", "Electrons between the atoms, as in an electride, count as an atom's unless the density has a maximum there.", "The values leave out spin–orbit coupling."], "values": {"mean_charges_e": {"Sr": 1.38, "Zr": 1.45, "Rh": -0.93, "Sb": -0.16}, "charges_of_unlike_sites_e": {"Rh1": -0.58, "Rh2": -0.59, "Rh3": -1.27, "Sb1": -0.36, "Sb2": -0.07}, "mean_basin_volumes_Å3": {"Sr": 18.4, "Zr": 16.2, "Rh": 23.0, "Sb": 24.5}}, "structure": {"cell": {"a": 4.4, "c": 11.299}, "sites": [["Sr", "2g", 0, 0.5, 0.2586], ["Zr", "1a", 0, 0, 0], ["Rh", "1c", 0.5, 0.5, 0.5], ["Rh", "1d", 0, 0, 0.5], ["Rh", "2g", 0, 0.5, 0.8636], ["Sb", "1b", 0.5, 0.5, 0], ["Sb", "2g", 0, 0.5, 0.63]], "relaxed_in": "r²SCAN", "starting_structure": "a calculated one from the Alexandria database"}, "ground_state": {"method": "r²SCAN", "program": "our DFT code", "energy_above_hull_meV_per_atom": 91, "magnetic_order": "none"}, "run_times": {"this_property": ["Our DFT code, r²SCAN single point with Bader charges (10 atoms, 384 k-points): 31 s on 4 vCPUs (AMD EPYC)."]}}